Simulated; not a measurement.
{"formula": "Cs4CeY3S8", "space_group": "R-3m", "property": "magnetic ground state among collinear orders", "method": {"name": "r²SCAN+rVV10", "program": "dft", "known_error": "On compounds of Ce, Yb and the actinides in our tests, it told rightly whether a magnet has a net moment or is an antiferromagnet in 29 of 41, and gave moments to 30 of 43 that have no magnetic order. Its competing phases and elements may have used any of our builds. Put on one zero, their energies agreed within 0.13 meV per atom in nine of ten, but about one magnetic run in fifty ended in another state."}, "notes": ["The moments are spins alone, and a site's is that within a sphere whose radius is about 0.4 of its atom's shortest bond.", "r²SCAN leaves the 4f electron of trivalent Ce at the Fermi level, which can make an insulator a metal. A partly filled 4f shell has several states in r²SCAN, and a calculation can end in one that is up to 0.1 eV per atom above the lowest.", "Beside the open 4f shell of trivalent Ce, Eu or Yb, the gap in r²SCAN+rVV10 usually opens at the 4f levels, and was 4 to 8 times too narrow in our tests on five oxides.", "The moment on Ce is the spin alone, without the orbital moment, which opposes the spin and is usually larger."], "caution": "Some of these results are doubtful; see the notes after them.", "structure": {"cell": {"a": 8.223, "c": 24.068}, "sites": [["Cs", "3a", 0, 0, 0], ["Cs", "9e", 0.5, 0, 0], ["Ce", "3b", 0, 0, 0.5], ["Y", "9d", 0.5, 0, 0.5], ["S", "6c", 0, 0, 0.2275], ["S", "18h", 0.1623, 0.8377, 0.1051]], "relaxed_in": "r²SCAN+rVV10", "starting_structure": "a calculated one from the Alexandria database"}, "values": {"magnetic_order": "ferromagnetic", "kind_of_order_is_decided_in_this_method": false, "net_moment_μB_per_formula_unit": 1.0, "magnetisation_T": 0.025, "site_moments_μB": {"Ce": 0.99}, "list_of_orders": [{"order": "spins opposed in 2/3 of the Ce–Ce pairs at 8.22 Å and 2/3 at 9.32 Å", "energy_meV_per_magnetic_atom": -0.2}, {"order": "spins opposed in 2/3 of the Ce–Ce pairs at 8.22 Å and 1/3 at 9.32 Å", "energy_meV_per_magnetic_atom": -0.1}, {"order": "spins opposed in none of the Ce–Ce pairs at 8.22 Å and all at 9.32 Å", "energy_meV_per_magnetic_atom": 0.0}, {"order": "parallel spins", "energy_meV_per_magnetic_atom": 0}]}, "ground_state": {"method": "r²SCAN+rVV10", "program": "dft", "energy_above_hull_meV_per_atom": 7}, "notes_on_the_results": {"notes": ["By their coarse meshes of k-points, the list's energies can be several meV off.", "The magnetic order is undecided, since the lowest states are too close to rank with confidence. One of them has opposed spins and no net moment, and the values are for another. The spins lie 8.2 Å or more apart and hardly couple, so they would be paramagnetic at all but the lowest temperatures.", "No state is clearly lower than this one, of those found from five collinear starts. The list's distances and energies, per Ce, are from rougher runs with fewer k-points, on the structure relaxed from parallel spins. With the full k-points, and relaxed only where that promised a gain, the best other state lies 0.1 meV per Ce lower. That is so slight that parallel spins are shown by convention. The list leaves out the state without moments, which lies at +633."]}}